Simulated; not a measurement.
{"formula": "Mg3Pt4Ge4", "space_group": "Immm", "property": "orbital make-up of the electronic states", "method": {"name": "r²SCAN, with Löwdin's projections of the states", "program": "our DFT code", "known_error": "In our tests on 61 crystals, our DFT code and VASP agreed within 0.05 eV on a centre and 1 point on a share nine times in ten, but another choice of orbitals often changes a share by 10 to 60% of itself, and typically moves a centre by 0.1 eV, or by 0.3 for an early metal's d and 0.7 for a metal's p."}, "notes": ["Our DFT code projects the states on free atoms' orbitals, made orthogonal by Löwdin's method, and our own script averages over energy, so counts and shares are approximate.", "A shell's centre is the mean energy of the middle 80% of its filled states, over all its element's atoms, and its marks are the means around their 10% and 90% points. Its count includes its share of the bonds, so a formally empty shell has one too.", "Energies are from the Fermi level, and states are counted down to −12 eV, or −17 for Ge 4s and Ge 4p. A shell may have gaps between its marks, so its centre is a mean and needn't be a level. Weight in a distant band can pull a mark far out, and the centre too.", "Densities of states are of both spins, and are converged to about 5%, except beside narrow peaks and in dips. Those at the Fermi level are averaged over about 0.1 eV, so beside a steep edge they take in its tail.", "The rest of the states lies in shells that aren't named, such as most elements' outer s, or in no orbital, as between the atoms. Most metals' empty p shells aren't projected on, so their neighbours' counts and shares take in part of that weight.", "These states are calculated without spin–orbit coupling, which would split Pt 5d."], "structure": {"cell": {"a": 3.666, "b": 7.649, "c": 13.576}, "sites": [["Mg", "2a", 0, 0, 0], ["Mg", "4j", 0.5, 0, 0.392], ["Pt", "4h", 0, 0.2051, 0.5], ["Pt", "4i", 0, 0, 0.2258], ["Ge", "8l", 0, 0.2933, 0.328]], "relaxed_in": "r²SCAN", "starting_structure": "a calculated one from the Alexandria database"}, "values": {"filled_shells": {"Pt 5d": {"electrons_per_atom": 9.1, "centre_eV": -3.85, "lower_mark_eV": -5.7, "upper_mark_eV": -2.1}, "Ge 4s": {"electrons_per_atom": 1.5, "centre_eV": -9.01, "lower_mark_eV": -11.8, "upper_mark_eV": -2.5}, "Ge 4p": {"electrons_per_atom": 3.0, "centre_eV": -4.09, "lower_mark_eV": -7.9, "upper_mark_eV": -0.8}}, "states_at_the_fermi_level_per_eV_per_atom": 0.29, "mean_states_per_eV_per_atom_in_ranges_from_the_fermi_level": {"−1.5 to 0 eV": 0.36, "−0.3 to 0 eV": 0.31, "0 to 0.3 eV": 0.28, "0 to 1.5 eV": 0.27}, "shares_at_the_fermi_level_percent": {"Ge 4p": 38, "Pt 5d": 22, "Ge 4s": 9, "the rest": 31}, "states_at_the_fermi_level_per_eV_per_atom_of_its_element": {"Pt 5d": 0.18, "Ge 4s": 0.072, "Ge 4p": 0.31}}, "ground_state": {"method": "r²SCAN", "program": "our DFT code", "energy_above_hull_meV_per_atom": 67, "magnetic_order": "none"}, "notes_on_the_results": {"notes": ["Within 1.5 eV of the Fermi level the density of states, per eV and atom and averaged over about 0.1 eV, is highest (0.50) at −1.00 eV. Within 1.5 eV of the Fermi level it is lowest (0.26) at +0.45 eV."]}, "run_times": {"this_property": ["Our DFT code, r²SCAN single point with density of states (11 atoms, 10×10×10 k-mesh, 19×19×19 k-mesh for the density of states): 1.8 min on 16 vCPUs (AMD EPYC)."]}}